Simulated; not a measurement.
{"formula": "BaGeF6", "space_group": "R-3m", "property": "point defect", "of": {"defect": "Y on Ba's site"}, "method": {"name": "r²SCAN supercell at one k-point, searched from several starting structures in PBEsol, corrected for its size, and set against HSE06's band edges", "program": "VASP 6.6.1, with our DFT code for the band edges and the permittivity, and pydefect 0.10.1 for the correction", "known_error": "Twenty donors' levels were 0.15 eV from measured ones on average, but the seven deeper than 0.1 eV were 0.4 off and the worst 1.4; formation energies were 0.5 eV off for Schottky and Frenkel pairs, nearly all in halides, and a like calculation of neutral oxygen vacancies was 0.8 eV off."}, "notes": ["Charges from +1 to −1 were calculated, in a supercell of 64 atoms whose images lie 9.7 Å apart. There, at one mean-value k-point, away from Γ, VASP relaxed twelve defect structures with PBEsol, and then, with r²SCAN, the best at each charge that the defect held. A relaxation stops, often at its first step in the second functional, once it is predicted to gain under 4 meV more in the first or 8 meV in the second, and that gain is counted. One that runs out of steps may have up to 50 meV left. The size correction (after Kumagai and Oba) uses a static permittivity of 7.4 to 7.7 by axis.", "Only the nearest neighbours are listed, so longer bonds may be left out. Where Y has a partly filled d shell, its levels are less sure, since r²SCAN misplaces such a shell. HSE06 often makes so wide a gap too narrow, by a few tenths of an eV or, in the widest, by over 2 eV, so levels may lie further from one edge or both than is given, and one just inside the true gap may be missed. The edges' error also passes into the formation energies of charged states, and of those with a shallow or localised carrier.", "The remaining notes are on the crystal's structure and ground state.", "The gap of a halide in r²SCAN is typically 25 to 35% too narrow, by our tests."], "caution": "Some of these results are doubtful; see the notes after them.", "structure": {"cell": {"a": 7.341, "c": 7.107}, "sites": [["Ba", "3a", 0, 0, 0], ["Ge", "3b", 0, 0, 0.5], ["F", "18h", 0.1137, 0.8863, 0.6515]], "relaxed_in": "r²SCAN", "starting_structure": "a measured one from the Crystallography Open Database"}, "values": {"host_band_gap_eV": 8.56, "stable_charges": null, "transition_levels": [{"charges": "+1/0", "above_valence_band_eV": null, "below_conduction_band_eV": null}, {"charges": "0/-1", "above_valence_band_eV": null, "below_conduction_band_eV": null}], "formation_energy_with_fermi_level_at_valence_band_top_eV": {"+1": -3.47, "0": null, "-1": 8.55}, "formation_energy_with_fermi_level_in_mid_gap_eV": 0.81, "growth_for_these_energies": {"favours_the_defect": "most", "chemical_potentials_from_elements_at_0_K_eV": {"Y": -7.86, "Ba": -6.8}, "in_equilibrium_with": ["elemental Ge", "solid YF₃ from the Materials Project", "solid YGeF₇ (structure by analogy)"]}, "unpaired_electrons": {"+1": 0, "0": 1, "-1": 0}}, "ground_state": {"method": "r²SCAN", "program": "our DFT code", "energy_above_hull_meV_per_atom": 0, "magnetic_order": "none"}, "notes_on_the_results": {"notes": ["Aligned by the mean electrostatic potential, HSE06's valence-band top lies 1.14 eV below r²SCAN's, and its conduction-band bottom 0.42 eV above r²SCAN's, whose gap is 7.00 eV with the supercell's settings. Unless it is said below, a deep level stays put while those edges move, so its depth changes by that edge's shift.", "The charges' crossing (+1/−1) lies 6.01 eV above the valence-band top.", "At a charge of +1, it has 10 F at 2.26 to 2.97 Å, where Ba had 12 F at 2.79 to 2.87 Å (of which 2 F are now 3.00 to 3.23 Å away), and lies 0.4 Å off the site. At a charge of −1, it has 7 F at 2.07 to 2.68 Å, where Ba had 12 F at 2.79 to 2.87 Å (of which 5 F are now 3.06 to 3.48 Å away), and lies 0.6 Å off the site, and one F atom has moved 1.2 Å towards the defect's site. At a charge of 0 the defect has the localised electron. 43% of its orbital is on one Ge, with 49% in all on five F nearby. The Ge's 6 bonds to F, of 1.80 to 1.86 Å, lengthen by between 0.04 and 0.44 Å.", "The following capture's numbers are only for information, and aren't settled, since the energy of one of its two charges isn't. At a charge of 0 the defect can capture a hole from the valence-band top, which frees 5.64 eV. The atoms then move, by 5.8 amu^½ Å in mass-weighted distance, and give 3.01 eV to phonons, so the emission peaks at 2.63 eV. Of that relaxation, 0.52 eV is the correction for the cell's size, mostly for the ions' polarisation beyond it. The motion and its forces are only those within the cell. By the forces that set off that motion, the phonons' mean energy is 44 meV, and so the Huang–Rhys factor is 68. That makes the band 0.86 eV wide at half its height in the cold, and 1.03 eV at 300 K. The two states' parabolas cross 0.57 eV up, which is the classical barrier to capture without light. Any error in HSE06's gap passes into these energies.", "At a charge of −1 at least one starting structure didn't settle, or rearranged the whole cell, and is left out.", "At a charge of 0 the electron is loosely trapped. In our tests such ones came out up to 1.1 eV deeper than in HSE06, so that charge's energy and levels aren't settled.", "These numbers aren't settled, and are only for information. The charges that came out stable are +1, 0 and −1. With the Fermi level at the valence-band top, the formation energy came out at 2.17 eV at a charge of 0. A localised carrier's energy is from an orbital of the distorted cell without it, and moves with its band edge from r²SCAN to HSE06. Counted from the valence-band top, the runs put the level (+1/0) at 5.64 eV and the level (0/−1) at 6.38 eV.", "F₂ is taken as no richer than at 1000 K and 1 bar, and all else is at 0 K. With the Fermi level less than 3.47 eV above the valence-band top, or less than 0.02 eV below the conduction-band bottom, its energy is below zero, so it would form until it had pushed the Fermi level back."]}, "run_times": {"this_property": ["Our DFT code, r²SCAN single point (8 atoms, 100 k-points): 8 s on 4 vCPUs (AMD EPYC).", "Our DFT code, HSE06 single point (8 atoms, 54 k-points): 12 s on 16 vCPUs (AMD EPYC).", "Our DFT code, r²SCAN single point with band energies (8 atoms, 160 k-points, bands at 4 k-points): 9 s on 4 vCPUs (AMD EPYC).", "Our DFT code, r²SCAN DFPT Γ-point phonons, permittivity and Born charges with their ground state (8 atoms, 100 k-points, further k-points of its own for the field's response): 12 s on 16 vCPUs (AMD EPYC).", "pydefect, finite-size charge corrections, 15 runs: 2 to 3 s each on 4 vCPUs (AMD EPYC), summing to 37 s.", "Its runs, timed or not, include those on the perfect crystal, and any on an element, but not those behind its hull of competing phases."]}}